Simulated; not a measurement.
{"material": "amorphous Zn₇₄Hf₁₅Sn₁₁ oxide", "nominal_atomic_percent": {"Hf": 6.64, "O": 55.75, "Sn": 4.87, "Zn": 32.74}, "how_its_cells_were_made": "The learned potential PET-MAD-S 1.6 cooled 6 melts of about 101 atoms (starting temperature 2300 to 2700 K) at 57 to 150 K/ps, with its pressure corrected to DFT's, to 45% of their starting temperature, and then to 300 K in a few ps. VASP, in r²SCAN+rVV10 without spin, then relaxed each glass's atoms and volume at 0 K. Springs kept the hot anions from pairing. So fast a quench leaves more disorder than a real glass has, and the composition may really crystallise or unmix.", "cell": "Number 4 of 6. One cell's values scatter about the glass's.", "atoms_in_the_cell": {"Hf": 7, "O": 57, "Sn": 5, "Zn": 33}, "structure": {"method": "A learned potential's quench, last relaxed in r²SCAN+rVV10 by our DFT code.", "cubic_cell_side_angstrom": 10.733, "positions_angstrom": {"Hf": [[0.74, 10.09, 0.36], [6.43, 8.84, 4.78], [4.96, 10.38, 10.0], [4.54, 0.46, 6.11], [5.11, 3.39, 8.39], [8.27, 9.65, 1.56], [9.69, 1.6, 2.98]], "O": [[0.73, 5.49, 2.31], [0.97, 4.39, 6.32], [1.93, 6.16, 9.27], [10.64, 6.89, 4.83], [5.0, 6.14, 1.66], [8.56, 10.18, 7.87], [5.36, 10.3, 7.99], [10.03, 6.85, 7.9], [6.2, 6.87, 4.19], [10.0, 3.06, 1.59], [7.3, 7.58, 8.44], [9.5, 8.32, 2.75], [10.19, 10.69, 1.82], [9.67, 6.28, 0.2], [0.35, 0.8, 9.75], [4.91, 5.19, 7.05], [1.62, 3.17, 0.18], [1.42, 9.2, 9.19], [8.38, 1.89, 7.02], [3.2, 1.63, 4.89], [6.92, 10.37, 10.72], [10.7, 9.29, 6.49], [7.89, 0.94, 2.04], [3.39, 3.25, 2.19], [2.3, 7.19, 6.59], [5.01, 1.11, 1.09], [3.05, 7.39, 3.73], [8.28, 5.44, 2.9], [4.24, 3.58, 10.31], [5.59, 4.19, 4.04], [6.75, 9.44, 2.94], [8.46, 2.71, 4.1], [4.35, 9.96, 4.24], [0.85, 2.24, 3.61], [8.15, 5.42, 6.07], [6.74, 3.55, 1.25], [7.24, 7.84, 0.87], [5.11, 2.2, 6.83], [4.29, 9.28, 1.14], [6.92, 4.21, 8.64], [4.95, 8.3, 6.1], [9.54, 9.18, 10.63], [3.02, 4.93, 4.68], [4.5, 8.29, 9.57], [6.49, 0.07, 5.56], [2.9, 10.15, 6.69], [1.53, 8.25, 0.96], [5.93, 1.7, 9.37], [10.27, 3.92, 8.98], [0.86, 1.49, 7.02], [8.6, 1.89, 10.02], [1.54, 9.5, 4.04], [8.31, 8.35, 5.33], [3.25, 0.71, 9.69], [2.92, 3.74, 8.03], [9.61, 0.22, 4.6], [2.13, 0.45, 1.55]], "Sn": [[2.88, 5.26, 6.67], [3.19, 1.94, 0.6], [6.95, 1.76, 0.43], [3.02, 8.65, 5.34], [10.28, 8.99, 4.55]], "Zn": [[2.08, 0.63, 3.53], [0.95, 3.15, 7.97], [10.73, 7.23, 1.61], [7.02, 0.67, 7.86], [10.47, 2.55, 10.5], [1.47, 6.06, 3.98], [4.47, 6.0, 3.59], [0.87, 8.06, 7.71], [5.13, 10.45, 2.48], [3.97, 3.18, 4.09], [1.39, 2.5, 5.44], [9.18, 0.08, 9.52], [7.73, 1.48, 5.26], [7.24, 3.76, 3.12], [9.54, 4.9, 1.58], [8.53, 3.15, 8.44], [8.67, 6.5, 4.44], [7.49, 5.81, 7.85], [4.95, 4.27, 1.28], [5.29, 7.7, 0.54], [8.43, 7.56, 10.08], [1.34, 3.66, 2.18], [10.19, 5.61, 6.38], [1.82, 0.18, 8.24], [8.84, 8.39, 7.29], [2.84, 8.67, 2.3], [2.58, 4.55, 9.93], [10.72, 5.78, 9.42], [9.9, 0.47, 6.7], [6.9, 6.59, 2.29], [6.23, 5.23, 5.54], [2.61, 7.84, 9.94], [5.52, 8.25, 7.92]]}}, "density": {"method": "The volume that VASP's r²SCAN+rVV10 gave after the learned potential's quench.", "known_error": "It was 4% from the measured density (root mean square) in 45 oxide glasses and dense films.", "g_per_cm3": 6.6}, "thermal_conductivity": {"method": "Calculated by the harmonic theory of Allen and Feldman, in r²SCAN+rVV10 without spin, by our plane-wave PAW DFT code. That relaxed the cell's atoms again at its volume, to 0.003 eV/Å, and found its force constants by perturbation theory, at 500 eV and Γ. They were interpolated to 4×4×4 wavevectors, with the long-ranged forces of the Born charges. A mode's diffusivity sums its couplings to the others by the heat flux, and we gave that sum's delta function a Gaussian's standard deviation of 0.96 meV, which is four spacings of the lower half of the modes. The modes have Bose–Einstein statistics, and the structure is frozen at every temperature. Anharmonicity, the long free paths of sound waves, any electrons' heat and a film's interfaces are left out.", "known_error": "It usually reads low, and it failed its check on films. For about 55 bulk oxide glasses at room temperature, it gave a median 0.8 of the measured value, and 0.65 to 1.1 for eight in ten. About a quarter of those were measured as diffusivities, which we multiplied by our own heat capacities. For 19 oxide and nitride films the median was 0.8 too, but that range was 0.5 to 1.6, and it predicted the changes between one laboratory's films no better than assuming none. In–Zn and In–Ga–Zn oxides read 0.45 to 0.75, and no oxide of Hf or Zr could be checked. Other temperatures are nearly unchecked, and the cold values can be much lower still, as Si₃N₄'s was at 100 K.", "cautions": ["Some of these results are doubtful; see the notes after them."], "at_300_k_w_per_m_k": 0.782, "along_x_y_and_z_at_300_k_w_per_m_k": [0.842, 0.751, 0.752], "by_temperature_w_per_m_k": {"100 K": 0.443, "150 K": 0.578, "200 K": 0.672, "250 K": 0.737, "300 K": 0.782, "400 K": 0.836, "500 K": 0.865, "600 K": 0.882}, "notes_on_the_results": {"cautions": ["In this cell, the Bragg reflections are near or over our limit for a glass, so there may be some crystalline order."]}}, "dielectric_response": {"method": "Perturbation theory in r²SCAN+rVV10 by our DFT code, on a shifted 2×2×2 mesh, with the ions' part from the harmonic modes at Γ. One soft mode can dominate that part in a cell.", "known_error": "These weren't themselves checked against measurements. In 356 oxide cells both constants were a median 2% above those of a method in VASP, whose static constant erred by about 25% against measured oxides. That one was 1.6 to 1.8 times too high for five of nine films with much La or Zr, and only 0.4 to 0.6 of the four highest measured constants, those of Nb₂O₅, SrTa₂O₆, LaLuO₃ and a bismuth borate.", "electronic_dielectric_constant": 4.19, "static_dielectric_constant": 13.9, "mean_born_charges_e": {"Hf": 4.85, "O": -2.18, "Sn": 3.98, "Zn": 2.14}}, "notes_on_the_results": {"remarks": ["1 of the 6 melts showed Bragg peaks at first, and ended amorphous only when cooled again, faster."]}, "run_times": ["r²SCAN+rVV10 relaxation, perturbation theory with a field and Allen–Feldman sums in our DFT code (102 atoms): 833 s on 16 vCPUs (AMD EPYC)."]}